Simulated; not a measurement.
{"formula": "Ti2Rh4Zn3", "space_group": "P-3m1", "property": "electric field gradients and quadrupole couplings", "method": {"name": "r²SCAN", "program": "dft", "known_error": "In our tests on 74 crystals, 83 quadrupole couplings of various elements lay typically 10% from the measured ones, and within 25% four times in five, though small ones can be far off."}, "notes": ["The gradients are for atoms at rest. Vzz is the tensor's principal value of largest size. A coupling is the size of eQVzz/h, for the isotope's tabulated quadrupole moment Q (Stone, IAEA, INDC(NDS)-0833, 2021). A site's number counts its element's sites in the structure's order."], "caution": "Some of these results are doubtful; see the notes after them.", "values": {"sites": {"Ti": {"Vzz_1e21_V_per_m2": 1.85, "asymmetry": 0.0, "isotope": "49Ti", "quadrupole_coupling_size_MHz": 11.1, "highest_NQR_line_MHz": 2.37}, "Rh1": {"Vzz_1e21_V_per_m2": -2.93, "asymmetry": 0.0}, "Rh2": {"Vzz_1e21_V_per_m2": -2.74, "asymmetry": 0.0}, "Zn1": {"Vzz_1e21_V_per_m2": -1.28, "asymmetry": 0.0, "Vzz_axis": "along c (towards a neighbouring Rh)", "isotope": "67Zn", "quadrupole_coupling_size_MHz": 3.78, "highest_NQR_line_MHz": 1.13}, "Zn2": {"Vzz_1e21_V_per_m2": 0.13, "asymmetry": 0.0, "Vzz_axis": "along c (along its bonds to Rh and Ti)", "isotope": "67Zn", "quadrupole_coupling_size_MHz": 0.384, "highest_NQR_line_MHz": 0.115}}}, "structure": {"cell": {"a": 4.234, "c": 8.065}, "sites": [["Ti", "2d", "1/3", "2/3", 0.2161], ["Rh", "2c", 0, 0, 0.3265], ["Rh", "2d", "1/3", "2/3", 0.891], ["Zn", "1a", 0, 0, 0], ["Zn", "2d", "1/3", "2/3", 0.5577]], "relaxed_in": "r²SCAN", "starting_structure": "a calculated one from the Alexandria database"}, "ground_state": {"method": "r²SCAN", "program": "dft", "energy_above_hull_meV_per_atom": 71, "magnetic_order": "none"}, "notes_on_the_results": {"notes": ["At Zn2, a coarser mesh of k-points changes the gradient by 10%.", "At Ti, Rh1 and Rh2, a coarser mesh of k-points may change the gradient by up to a quarter, or by 0.04 × 10²¹ V/m² where it is small."]}, "run_times": {"this_property": ["r²SCAN single point with electric field gradients, 2 runs (9 atoms): 13 s (1,800 k-points) and 20 s (3,630 k-points) on 16 vCPUs (AMD EPYC)."]}}